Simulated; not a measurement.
{"formula": "VPtGa", "space_group": "Cmmm", "property": "magnetic ground state among collinear orders", "method": {"name": "r²SCAN", "program": "dft", "known_error": "On metals of V to Ni other than oxides and halides in our tests, it told rightly whether a magnet has a net moment or is an antiferromagnet in 82 of 96, made strong magnets' net moments 14% too large on average, and gave moments to 13 of 22 that have no magnetic order. Its competing phases and elements may have used any of our builds. Put on one zero, their energies agreed within 0.13 meV per atom in nine of ten, but about one magnetic run in fifty ended in another state."}, "notes": ["The moments are spins alone, and a site's is that within a sphere whose radius is about 0.4 of its atom's shortest bond.", "A label such as V2 counts that element's sites, in the structure's order.", "The values with spin–orbit coupling rest on a further run, with no atom moved and the spins started along c. All the others leave it out.", "Moments that are too large can reverse the polarisation's sign, as they do in iron.", "In our tests r²SCAN made most magnetic metals' net moments too large, a few by over half. A weak moment can be several times too large, and even a large one may not be real.", "r²SCAN's large moments on V made several metals' volumes over 5% too large in our tests."], "caution": "Some of these results are doubtful; see the notes after them.", "structure": {"cell": {"a": 3.981, "b": 12.558, "c": 3.471}, "sites": [["V", "2a", 0, 0, 0], ["V", "2c", 0.5, 0, 0.5], ["Pt", "4i", 0, 0.3326, 0], ["Ga", "4j", 0, 0.161, 0.5]], "relaxed_in": "r²SCAN", "starting_structure": "a calculated one from the Alexandria database"}, "values": {"magnetic_order": "ferrimagnetic", "kind_of_order_is_decided_in_this_method": true, "net_moment_μB_per_formula_unit": 0.08, "magnetisation_T": 0.021, "site_moments_μB": {"V2": -1.51, "V1": 1.68}, "spin_polarisation_at_fermi_level_percent": -48, "with_spin_orbit": {"sizes_of_spin_moments_μB": {"V": {"from": 1.47, "to": 1.67}}, "net_spin_moment_μB_per_formula_unit": 0.11}, "without_it_on_the_same_k_points": {"sizes_of_spin_moments_μB": {"V": {"from": 1.49, "to": 1.69}}, "net_spin_moment_μB_per_formula_unit": 0.1}, "list_of_orders": [{"order": "the ground state's order (spins opposed in all of the V1–V2 pairs at 2.62 Å, none of the V2–V2 pairs at 3.65 Å, none at 3.75 Å, all of the V1–V2 pairs at 6.54 Å and none of the V2–V2 pairs at 6.73 Å)", "energy_meV_per_magnetic_atom": 0}, {"order": "spins opposed in all of the V1–V2 pairs at 2.62 Å, none of the V2–V2 pairs at 3.65 Å, none at 3.75 Å, none of the V1–V2 pairs at 6.54 Å and all of the V2–V2 pairs at 6.73 Å", "energy_meV_per_magnetic_atom": 7.9}, {"order": "spins opposed in half of the V1–V2 pairs at 2.62 Å, all of the V2–V2 pairs at 3.65 Å, all at 3.75 Å, all of the V1–V2 pairs at 6.54 Å and half of the V2–V2 pairs at 6.73 Å", "energy_meV_per_magnetic_atom": 98}]}, "ground_state": {"method": "r²SCAN", "program": "dft", "energy_above_hull_meV_per_atom": 60}, "notes_on_the_results": {"notes": ["By their coarse meshes of k-points, the list's energies can be several meV off.", "The polarisation is averaged over about 0.1 eV, and is negative since it favours the minority spin.", "The crystal's relaxation moved far from the starting structure.", "The crystal's relaxation began in space group C2/m with 6 atoms in the primitive cell, and ended within 0.03 Å of the higher symmetry of space group Cmmm.", "The crystal lies 60 meV per atom above another structure of this formula, one built by analogy with a form of MnPtGa, in space group P6_3/mmc.", "Spins are opposed in all of the V1–V2 pairs at 2.64 Å and in none of the V1–V1 pairs at 3.47 Å.", "This is the lowest state found from 16 collinear starts. The list's distances and energies, per V, are from rougher runs with fewer k-points, on the structure to which parallel spins first relaxed. Some spins of a parallel start turned over by themselves, so there is no relaxed parallel state to compare with. The list leaves out further states, from +103 up."]}}